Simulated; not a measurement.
{"formula": "CoAs", "space_group": "Pnma", "property": "band gap", "method": {"name": "HSE06, without phonons or spin–orbit coupling", "program": "dft", "known_error": "In our tests HSE06 closed several narrow gaps, of up to 0.3 eV, and an optical one of 0.75 eV. A zero can also be false where the real crystal has a lower symmetry."}, "notes": ["The run keeps the crystal's symmetry, so it could miss a gap that needs orbitals or charges to order.", "The remaining notes are on the crystal's structure and ground state.", "r²SCAN puts the magnetic metals Cr, Fe and Co too low in energy beside many of their compounds, so one that has been made can seem unstable, most of all where that element is among its competing phases.", "r²SCAN can give a metal moments that are too large, or that the real one lacks, and can choose the wrong order."], "caution": "Some of these results are doubtful; see the notes after them.", "structure": {"cell": {"a": 5.218, "b": 3.455, "c": 5.861}, "sites": [["Co", "4c", -0.0014, 0.25, 0.2055], ["As", "4c", 0.2034, 0.25, 0.5856]], "relaxed_in": "r²SCAN", "starting_structure": "a measured one from the Crystallography Open Database"}, "values": {"band_gap_eV": 0.0, "sizes_of_the_largest_moments_within_atomic_spheres_μB": {"Co": 0.98}}, "measured": ["Measured: band gap 0 eV (a metal, no gap).", "Measured: band gap 0 eV (metallic, no gap)."], "ground_state": {"method": "r²SCAN", "program": "dft", "energy_above_hull_meV_per_atom": 17, "band_gap_eV": 0.0, "magnetic_order": "ferromagnetic"}, "notes_on_the_results": {"notes": ["Neither spin has a gap at the Fermi level in HSE06.", "HSE06's run for the gap ends with other moments than the ground state's: the net moment per formula unit goes from 0.34 to 0.76 μB."]}, "run_times": {"this_property": ["HSE06 single point with band energies (8 atoms, 160 k-points, bands at 8 k-points, spin-polarised): 6.6 min on 16 vCPUs (AMD EPYC).", "HSE06 single point (8 atoms, 160 k-points, spin-polarised): 3.8 min on 16 vCPUs (AMD EPYC).", "Together these used 2.8 vCPU-hours."]}}